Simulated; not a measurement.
{"formula": "Rh2FeAl", "space_group": "P4/mmm", "property": "Bader charges", "method": {"name": "r²SCAN, with Bader's analysis of the density", "program": "our DFT code", "known_error": "In our tests on over 100 crystals, our DFT code's and VASP's mean charges of an element differed by 0.01 e in the median, and by about 0.3 e at most, in perchlorates, where our DFT code's match a calculation with all the electrons."}, "notes": ["A Bader charge is not an oxidation state: in a salt it's usually smaller, and in an alloy it also counts how the atoms share the space.", "Our own script averages the atoms' charges, and gives any maximum of the density on a bond between two like atoms of a non-metal or metalloid to those atoms.", "Electrons between the atoms, as in an electride, count as an atom's unless the density has a maximum there.", "The remaining notes are on the crystal's structure and ground state.", "r²SCAN puts the magnetic metals Cr, Fe and Co too low in energy beside many of their compounds, so one that has been made can seem unstable, most of all where that element is among its competing phases.", "r²SCAN can give a metal moments that are too large, or that the real one lacks, and can choose the wrong order."], "values": {"mean_charges_e": {"Rh": -1.37, "Fe": 0.7, "Al": 2.05}, "mean_basin_volumes_Å3": {"Rh": 18.9, "Fe": 10.2, "Al": 5.2}}, "structure": {"cell": {"a": 2.987, "c": 5.965}, "sites": [["Rh", "2g", 0, 0, 0.2521], ["Fe", "1c", 0.5, 0.5, 0], ["Al", "1d", 0.5, 0.5, 0.5]], "relaxed_in": "r²SCAN", "starting_structure": "a calculated one from the Open Quantum Materials Database"}, "ground_state": {"method": "r²SCAN", "program": "our DFT code", "energy_above_hull_meV_per_atom": 20, "magnetic_order": "ferromagnetic"}, "notes_on_the_results": {"notes": ["The remaining notes are on the crystal's structure and ground state.", "The crystal lies 20 meV per atom above another structure of this formula, one from the Materials Project in space group Fm-3m."]}, "run_times": {"this_property": ["Our DFT code, r²SCAN single point with Bader charges (4 atoms, 3,872 k-points, spin-polarised): 46 s on 4 vCPUs (Intel Xeon)."]}}